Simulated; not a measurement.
{"formula": "Cr2OSe", "space_group": "P2_1/m", "property": "dielectric response", "method": {"name": "r²SCAN finite displacements for the vibrations and the Born charges, by forces and Berry phases, and HSE06 perturbation theory for the electronic permittivity, at 0 K, in its magnetic order", "program": "dft", "known_error": "In our tests of this method on magnetic insulators in which HSE06 gave a value, most of them with a U, the electronic permittivity was typically 5% from the measured one (12 crystals, whose mean errors reached 10%), and the static one typically 7% (15, many measured at room temperature, whose mean errors reached 21%)."}, "notes": ["Perturbation theory here doesn't take r²SCAN with spin, so the electronic permittivity is HSE06's, on the same structure.", "The indices and the reflectance, at normal incidence, hold well below the gap and above the vibrations, and the polarisability is by Clausius and Mossotti's relation. A single permittivity is a mean over directions, and the single index and the reflectance follow from the mean electronic permittivity. The principal indices are listed lowest first, and the birefringence is their spread.", "Tensors have x along a and y in the plane of a and b, and a Born tensor is that of the atom at its site's listed position, with a row for each direction of the field. An element's sites are numbered in the structure's order.", "The listed frequencies are harmonic, at Γ and transverse, with each degenerate set given once. Stability away from Γ wasn't calculated.", "The remaining notes are on the crystal's structure and ground state.", "r²SCAN can choose the wrong magnetic order, or give one to a crystal that really has none.", "r²SCAN puts the magnetic metals Cr, Fe and Co too low in energy beside many of their compounds, so this crystal's energy above the hull may be too high."], "caution": "Some of these results are doubtful; see the notes after them.", "structure": {"cell": {"a": 3.355, "b": 6.203, "c": 6.087, "beta": 104.39}, "sites": [["Cr", "2a", 0, 0, 0], ["Cr", "2e", 0.3191, 0.25, 0.5908], ["O", "2e", 0.9178, 0.25, 0.7922], ["Se", "2e", 0.6737, 0.25, 0.2616]], "relaxed_in": "r²SCAN", "starting_structure": "a calculated one from the Open Quantum Materials Database"}, "values": {"static_permittivity": 12.2, "electronic_permittivity": 7.95, "ionic_permittivity": 4.29, "refractive_index": 2.82, "principal_refractive_indices": [2.78, 2.79, 2.888], "birefringence": 0.109, "reflectance_below_the_gap": 0.227, "electronic_polarisability_Å3_per_formula_unit": 10.2, "static_permittivity_tensor": [[12.6, 0, -0.1], [0, 12.1, 0], [-0.1, 0, 12.1]], "electronic_permittivity_tensor": [[8.25, 0, 0.21], [0, 7.73, 0], [0.21, 0, 7.87]], "born_charges_e": [{"site": "Cr1", "mean": 2.2, "tensor": [[1.4, -0.57, 0.25], [-0.32, 2.66, -0.12], [-0.36, -1.05, 2.53]]}, {"site": "Cr2", "mean": 1.98, "tensor": [[2.71, 0, -0.33], [0, 0.94, 0], [-0.22, 0, 2.27]]}, {"site": "O", "mean": -2.55, "tensor": [[-2.29, 0, -0.15], [0, -2.32, 0], [0.13, 0, -3.04]]}, {"site": "Se", "mean": -1.62, "tensor": [[-1.82, 0, 0.23], [0, -1.29, 0], [0.45, 0, -1.76]]}], "infrared_active_frequencies_cm-1": [69, 101, 129, 157, 191, 193, 216, 251, 313, 433, 490, 532], "permittivity_that_each_adds": [0.17, 0.38, 0.4, 0.02, 0.39, 0.28, 0.67, 0.01, 0.1, 0.68, 0.49, 0.69], "other_optical_frequencies_cm-1": [67, 89, 124, 130, 180, 238, 397, 490, 519], "highest_polar_longitudinal_frequency_cm-1": 601}, "ground_state": {"method": "r²SCAN", "program": "dft", "energy_above_hull_meV_per_atom": 166, "magnetic_order": "antiferromagnetic"}, "notes_on_the_results": {"notes": ["Of the 4.29 that the ions add to the mean permittivity, 0.69 comes from the vibration at 532 cm⁻¹ (kinetic energy 80% O and 20% Cr), 0.68 from that at 433 cm⁻¹ (85% O and 14% Cr) and 0.67 from that at 216 cm⁻¹ (59% Se and 38% Cr). The lowest vibration that adds 0.1 or more is at 69 cm⁻¹ (81% Cr and 18% Se), and adds 0.17. The polar vibrations' mean frequency, weighted by what each adds and taken over inverse squares, is 175 cm⁻¹.", "The lowest optical vibration's kinetic energy is 61% Se and 33% Cr, and the highest one's 80% O and 20% Cr.", "Where the gap without exact exchange is narrow or closed, as it is here, HSE06's electronic permittivity can be far off.", "Whether it has a gap depends on its magnetic state, since it is a metal in at least one other that was tried.", "The structure's symmetry forbids piezoelectricity.", "For comparison, the crystal was relaxed again and calculated wholly in PBEsol, with a U of 2.8 eV on Cr. Its volume there is 0.7% larger. Its gap on the k-mesh is then 0.78 eV. That gives a mean electronic permittivity of 11.27 and a static one of 15.4, with the lowest vibration at 66 cm⁻¹. That relaxation, and any run in PBEsol with phonons or Berry phases, count in this record's times, but not in its values.", "The remaining notes are on the crystal's structure and ground state.", "The crystal's relaxation began in space group Cmcm with 8 atoms in the primitive cell, and didn't keep that symmetry.", "Without a U, the gap in r²SCAN of a compound with moments on an open d shell can be several times too narrow."]}, "run_times": {"this_property": ["r²SCAN finite-difference Γ-point phonons with their ground state (16 atoms, 150 k-points, spin-polarised): 9.2 min on 16 vCPUs (Intel Xeon).", "r²SCAN single point with Berry-phase polarisation, 16 runs (16 atoms, 6×6×6 k-mesh, spin-polarised): 25 s to 2.1 min each on 16 vCPUs, summing to 20 min.", "HSE06 single point (16 atoms, 36 k-points, spin-polarised): 53 s on 16 vCPUs (Intel Xeon).", "HSE06 DFPT permittivity and Born charges with their ground state (16 atoms, 36 k-points, further k-points of its own for the field's response, spin-polarised): 8.9 min on 32 vCPUs (Intel Xeon).", "PBEsol+U single point, 4 runs (16 atoms, spin-polarised): from 14 s to 19 s (both of those: 3×3×3 k-mesh, light settings) on 4 vCPUs (Intel Xeon), summing to 69 s.", "PBEsol+U single point, 2 runs (16 atoms, spin-polarised): 17 s (192 k-points) and 22 s (150 k-points) on 16 vCPUs (Intel Xeon).", "PBEsol+U search for the lowest filling of the orbitals, 2 runs (16 atoms, 12 k-points, spin-polarised, light settings): 20 to 24 s each on 4 vCPUs (Intel Xeon).", "PBEsol+U relaxation (16 atoms, 80 k-points, spin-polarised, 6 steps): 24 s on 16 vCPUs (Intel Xeon).", "PBEsol+U single point with band energies, 3 runs (16 atoms, 150 k-points, spin-polarised): from 27 s (bands at 60 k-points) to 50 s (bands at 84 k-points) on 16 vCPUs (Intel Xeon), summing to 2.0 min.", "PBEsol+U DFPT Γ-point phonons, permittivity and Born charges with their ground state (16 atoms, 96 k-points, further k-points of its own for the field's response, spin-polarised): 5.0 min on 16 vCPUs (Intel Xeon).", "Together these used 15 vCPU-hours."]}}